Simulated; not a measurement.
{"formula": "Sr2Cu3AuAl4", "space_group": "P-4m2", "property": "Mössbauer parameters", "of": {"nucleus": "197Au"}, "method": {"name": "r²SCAN", "program": "dft", "known_error": "Those of linear gold(I) were 11 to 38% too small, and those of square-planar gold(III) up to 1.9 mm/s off, most of all where the measured one is near zero."}, "notes": ["Spin–orbit coupling is left out, which can move the gradients at and beside Au. In our tests it moved some heavy elements' by next to nothing, and Bi's in Bi₂Se₃ by over half.", "The line was fitted to shifts from −1.47 to +2.45 mm/s, so one outside that range may be further off."], "structure": {"cell": {"a": 4.339, "c": 10.471}, "sites": [["Sr", "2g", 0, 0.5, 0.2509], ["Cu", "1a", 0, 0, 0], ["Cu", "2g", 0, 0.5, 0.6269], ["Au", "1b", 0.5, 0.5, 0], ["Al", "1c", 0.5, 0.5, 0.5], ["Al", "1d", 0, 0, 0.5], ["Al", "2g", 0, 0.5, 0.8739]], "relaxed_in": "r²SCAN", "starting_structure": "a calculated one from the Alexandria database"}, "values": {"sites": {"Au": {"isomer_shift_mm_per_s": null, "quadrupole_splitting_mm_per_s": 0.24, "Vzz_1e21_V_per_m2": 2.25, "asymmetry": 0, "Vzz_axis": "along c"}}}, "ground_state": {"method": "r²SCAN", "program": "dft", "energy_above_hull_meV_per_atom": 108, "magnetic_order": "none"}, "notes_on_the_results": {"notes": ["The parameters are for atoms at rest. Velocities are for the γ ray of 77.3 keV. The splitting has the sign of eQVzz, for the ground level's tabulated quadrupole moment Q of +547 mb (Stone, IAEA, INDC(NDS)-0833, 2021).", "At Au the isomer shift comes out as +5.15 mm/s.", "At Au, a coarser mesh of k-points changes the quadrupole splitting by 0.03 mm/s.", "By Löwdin's projections in the DFT code, Au's d orbitals hold 9.58 electrons, and dxy + dx²−y² − (dxz + dyz)/2 − dz² is 0.00, with z along the axis of Vzz. These counts move charge from anions to cations, so they compare only between sites with like neighbours, and to about 0.03 electron. A positive imbalance makes Vzz more positive, but uneven p orbitals, which aren't counted, often outweigh it.", "The isomer shift is against a source in Pt, from the density at the nucleus by a straight line that is fitted to the measured shifts of 12 sites. It misses those by nearly a fifth of their range, so the shift isn't given as a value."]}, "run_times": {"this_property": ["r²SCAN single point with electric field gradients (10 atoms, 1,960 k-points): 2.2 min on 4 vCPUs (Intel Xeon).", "r²SCAN single point with electric field gradients on a coarser k-mesh as a check (10 atoms, 968 k-points): 37 s on 4 vCPUs (Intel Xeon).", "r²SCAN single point (10 atoms, 432 k-points): 39 s on 4 vCPUs (Intel Xeon).", "Together these used 14 vCPU-minutes."]}}